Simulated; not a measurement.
{"formula": "Li2Te", "space_group": "Fm-3m", "property": "phonon spectrum", "method": {"name": "harmonic phonons by finite displacements in r²SCAN", "program": "The DFT code for the forces and phonopy 4.13 for the interpolation, with our own scripts for the force constants and sums", "known_error": "In our tests of r²SCAN on insulators without moments, the highest optical frequency at Γ, without any longitudinal shift, was typically 1.3% from the measured one (91 crystals) and the entropy at 298 K 1.2% (62), with nine in ten within about 6 and 4%, but one soft polar mode was 30% too low."}, "notes": ["The force constants are from frozen waves at 11 distinct wavevectors, on a superlattice that is at least 22 Å across.", "The LO–TO splitting is from Born charges and ε∞ found by perturbation theory with r²SCAN.", "The optical frequencies at Γ are without the shift of the longitudinal modes.", "The sums over the modes are given whether or not the crystal survives to each temperature, and leave out anharmonicity and thermal expansion.", "An instability between the calculated wavevectors could be missed, as could a weak one to a uniform strain.", "The Debye temperature is that of a Debye spectrum with the same mean frequency, and can lie far from the usual one, which rests on the sound waves.", "The dispersion's lines are in the reciprocal axes of the conventional cell, and run from Γ up to the wave that doubles the primitive cell. A point with * is interpolated, which is least sure for the lowest branches, and can make a real mode imaginary. At ζ = 0 the longitudinal modes have their shift for that direction.", "The values leave out spin–orbit coupling.", "The remaining notes are on the crystal's structure and ground state.", "The gap in r²SCAN is typically 20 to 30% too narrow, by our tests.", "With spin–orbit coupling a gap in r²SCAN is usually too narrow, so it needn't be nearer the real one than the gap without."], "caution": "The crystal's structure or ground state is in some doubt; see the notes after the results.", "values": {"has_imaginary_modes": false, "highest_frequency_cm-1": 400, "optical_frequencies_at_gamma_cm-1": [251, 251, 251, 301, 301, 301], "highest_longitudinal_frequency_at_gamma_cm-1": 335, "frequencies_at_zone_boundary_cm-1": {"L": [57, 57, 109, 269, 270, 270, 277, 277, 349], "X": [80, 80, 108, 229, 232, 232, 295, 295, 400]}, "dispersion_cm-1": {"(ζ, 0, 0)": {"ζ = 0": [0, 0, 0, 251, 251, 301, 301, 301, 335], "ζ = 1/4*": [31, 31, 47, 247, 247, 290, 302, 302, 341], "ζ = 1/2": [57, 57, 82, 242, 242, 268, 296, 296, 366], "ζ = 3/4*": [74, 74, 102, 236, 236, 241, 294, 294, 389], "ζ = 1": [80, 80, 108, 229, 232, 232, 295, 295, 400]}, "(ζ, ζ, 0)": {"ζ = 0": [0, 0, 0, 251, 251, 301, 301, 301, 335], "ζ = 1/4": [37, 44, 65, 246, 262, 289, 291, 291, 345], "ζ = 1/2": [63, 78, 97, 237, 262, 268, 281, 292, 351], "ζ = 3/4": [76, 94, 100, 230, 240, 244, 292, 296, 373], "ζ = 1": [80, 80, 108, 229, 232, 232, 295, 295, 400]}, "(ζ, ζ, ζ)": {"ζ = 0": [0, 0, 0, 251, 251, 301, 301, 301, 335], "ζ = 1/8*": [25, 25, 44, 253, 253, 295, 299, 299, 336], "ζ = 1/4*": [44, 44, 80, 259, 259, 280, 290, 290, 342], "ζ = 3/8*": [54, 54, 102, 267, 267, 270, 281, 281, 348], "ζ = 1/2": [57, 57, 109, 269, 270, 270, 277, 277, 349]}}, "density_of_states": {"bin_width_cm-1": 20, "percent_of_modes": [0, 1, 5, 12, 9, 6, 0, 0, 0, 0, 0, 9, 15, 11, 16, 4, 0, 6, 4, 1]}, "mean_frequency_cm-1": 214, "mean_frequency_by_element_cm-1": {"Li": 278, "Te": 86}, "debye_temperature_of_the_mean_frequency_K": 411, "widest_gap_cm-1": 117, "branch_groups": [{"branches": 3, "range_cm-1": [0, 109], "kinetic_energy_percent": {"Te": 96}}, {"branches": 5, "range_cm-1": [226, 316], "kinetic_energy_percent": {"Li": 98}}, {"branches": 1, "range_cm-1": [335, 400], "kinetic_energy_percent": {"Li": 98}}], "zero_point_energy_meV_per_atom": 39.8, "vibrational_free_energy_meV_per_atom": {"50 K": 39, "100 K": 36, "200 K": 19, "298 K": -7, "600 K": -128, "1000 K": -348}, "vibrational_entropy_J_per_K_mol_atoms": {"50 K": 3.6, "100 K": 9.8, "200 K": 21.2, "298 K": 29.7, "600 K": 46.2, "1000 K": 58.7}, "isochoric_heat_capacity_J_per_K_mol_atoms": {"50 K": 6.0, "100 K": 12.5, "200 K": 20.0, "298 K": 22.5, "600 K": 24.3, "1000 K": 24.7}, "isochoric_specific_heat_at_298_K_J_per_g_K": 0.476, "mean_on_site_force_constant_N_per_m": {"Li": 33, "Te": 70}, "rms_displacement_along_one_axis_at_298_K_Å": {"Li": 0.147, "Te": 0.111}, "rms_displacement_along_one_axis_at_0_K_Å": {"Li": 0.097, "Te": 0.042}}, "structure": {"cell": {"a": 6.512}, "sites": [["Li", "8c", 0.25, 0.25, 0.25], ["Te", "4a", 0, 0, 0]], "relaxed_in": "r²SCAN", "starting_structure": "a measured one from the Crystallography Open Database"}, "ground_state": {"method": "r²SCAN", "program": "dft", "energy_above_hull_meV_per_atom": 0, "magnetic_order": "none"}, "notes_on_the_results": {"notes": ["The zone's boundary is listed only where a wave doubles the cell. The softest mode there has 94% of its kinetic energy on Te, and moves the atoms mostly across the wavevector. Te moves furthest.", "The remaining notes are on the crystal's structure and ground state.", "Learned potentials relaxed some other structures of this formula and put them higher, and DFT didn't calculate them, so one may still be lower."]}, "run_times": {"this_property": ["r²SCAN single point, 10 runs: from 4 s (3 atoms, 256 k-points) to 16 s (12 atoms, 64 k-points) on 4 vCPUs (AMD EPYC), summing to 1.8 min.", "r²SCAN single point, 13 runs (24 atoms, 32 k-points): 9 to 11 s each on 16 vCPUs (AMD EPYC), summing to 2.2 min.", "r²SCAN DFPT permittivity and Born charges with their ground state (3 atoms, 5×5×5 k-mesh, further k-points of its own for the field's response): 7 s on 4 vCPUs (Intel Xeon Platinum 8488C).", "phonopy, phonon spectrum and thermal properties from given force constants (3 atoms): 2 s on 4 vCPUs (AMD EPYC).", "phonopy, phonon density of states from given force constants (3 atoms): 6 s on 4 vCPUs (AMD EPYC).", "phonopy, phonon dispersion from given force constants (3 atoms): 2 s on 4 vCPUs (AMD EPYC).", "Together these used 44 vCPU-minutes."]}}